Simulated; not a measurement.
{"formula": "Ti6IrBi2", "space_group": "P-62m", "property": "Mössbauer parameters", "of": {"nucleus": "193Ir"}, "method": {"name": "r²SCAN", "program": "dft", "known_error": "These runs use the DFT code's usual PAW data, as the ground state did."}, "notes": ["The hyperfine field rests on the calculated magnetic order, leaves out its orbital and dipolar parts, which can be as large, and isn't given as a value. It has hardly been tested at this nucleus, and may be several times off.", "Spin–orbit coupling is left out, which can move the gradients at and beside Ir and Bi. In our tests it moved some heavy elements' by next to nothing, and Bi's in Bi₂Se₃ by over half.", "The gradients are those of the magnetic state, whose order, uneven filling of the orbitals or slight distortion can give a site a gradient or an asymmetry that the structure's symmetry forbids."], "caution": "The crystal's structure or ground state is in some doubt; see the notes after the results.", "structure": {"cell": {"a": 7.479, "c": 3.53}, "sites": [["Ti", "3f", 0.3856, 0, 0], ["Ti", "3g", 0.7569, 0, 0.5], ["Ir", "1a", 0, 0, 0], ["Bi", "2d", "1/3", "2/3", 0.5]], "relaxed_in": "r²SCAN", "starting_structure": "a calculated one from the Open Quantum Materials Database"}, "values": {"sites": {"Ir": {"isomer_shift_mm_per_s": 2.89, "quadrupole_splitting_mm_per_s": 5.68, "Vzz_1e21_V_per_m2": 36.8, "asymmetry": 0.09, "Vzz_axis": "along c", "contact_hyperfine_field_T": null}}}, "ground_state": {"method": "r²SCAN", "program": "dft", "energy_above_hull_meV_per_atom": 63, "magnetic_order": "antiferromagnetic", "kind_of_order_is_decided_in_this_method": false}, "notes_on_the_results": {"notes": ["The parameters are for atoms at rest. Velocities are for the γ ray of 73 keV. The splitting has the sign of eQVzz, for the ground level's tabulated quadrupole moment Q of +751 mb (Stone, IAEA, INDC(NDS)-0833, 2021).", "At Ir the calculation gives a contact hyperfine field of size 11.9 T.", "By Löwdin's projections in the DFT code, Ir's d orbitals hold 7.93 electrons, and dxy + dx²−y² − (dxz + dyz)/2 − dz² is +0.02, with z along the axis of Vzz. These counts move charge from anions to cations, so they compare only between sites with like neighbours, and to about 0.03 electron. A positive imbalance makes Vzz more positive, but uneven p orbitals, which aren't counted, often outweigh it.", "The isomer shift is against Ir metal, from the density at the nucleus by a straight line that is fitted to the measured shifts of 7 sites. So few sites make the known error itself unsure, and five of them are complex ions, which we calculated in salts of our own choice.", "The remaining notes are on the crystal's structure and ground state.", "Only some starts reach its moments, and DFT often gives such a metal moments that the real one lacks, so this one's may not be real.", "In its magnetic order, a distortion shifts atoms by up to 0.02 Å, which is averaged out in the structure that is given."]}, "run_times": {"this_property": ["r²SCAN single point with electric field gradients (18 atoms, 600 k-points, spin-polarised): 21 min on 16 vCPUs (Intel Xeon).", "r²SCAN single point with electric field gradients on a coarser k-mesh as a check (18 atoms, 245 k-points, spin-polarised): 4.0 min on 16 vCPUs (Intel Xeon).", "r²SCAN single point (18 atoms, 512 k-points, spin-polarised): 6.7 min on 16 vCPUs (AMD EPYC).", "Together these used 8.5 vCPU-hours."]}}